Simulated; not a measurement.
{"formula": "EuGe(PO4)2", "space_group": "C2/m", "property": "refractive index and optical absorption", "method": {"name": "r²SCAN by independent particles, moved to HSE06's gap, without excitons, local fields, phonons or spin–orbit coupling", "program": "dft", "known_error": "We have no test on magnets, and in our tests on 54 other crystals with direct gaps over 1.2 eV, it missed the refractive index measured below the gap by 3% on average."}, "notes": ["The onsets share the error of HSE06's gap. In our tests on three rock-salt chalcogenides of divalent europium, HSE06's gap was 1 to 1.5 eV narrower than the measured one, and we have no test on its other compounds.", "The remaining notes are on the crystal's structure and ground state.", "r²SCAN can make the volume of a compound of divalent Eu 5% too small.", "r²SCAN puts europium's filled 4f states too high, so the real gap may be much wider than r²SCAN's.", "r²SCAN can choose the wrong magnetic order, or give one to a crystal that really has none."], "caution": "Some of these results are doubtful; see the notes after them.", "structure": {"cell": {"a": 7.852, "b": 5.09, "c": 7.35, "beta": 94.34}, "sites": [["Eu", "2a", 0, 0, 0], ["Ge", "2c", 0, 0, 0.5], ["P", "4i", 0.3681, 0, 0.7071], ["O", "4i", 0.2319, 0, 0.5481], ["O", "4i", 0.3091, 0, 0.8976], ["O", "8j", 0.0182, 0.252, 0.3129]], "relaxed_in": "r²SCAN", "starting_structure": "a calculated one, made by putting other elements into a structure from the Materials Project or the Crystallography Open Database and relaxing it with the learned potential PET-OMat"}, "values": {"refractive_index_at_long_wavelengths": 1.69, "electronic_permittivity": 2.84, "refractive_index_at_589_nm": 1.71, "refractive_index_at_589_nm_by_polarisation": {"along b": 1.69, "at 18° from a": 1.69, "at 13° from c": 1.76}, "birefringence_at_long_wavelengths": 0.052, "birefringence_at_589_nm": 0.068, "abbe_number": 23, "onset_of_direct_absorption_at_1_per_μm_eV": 2.96, "onset_above_band_gap_eV": 0.22, "onset_of_direct_absorption_at_10_per_μm_eV": 8.71, "direct_absorption_at_589_nm_per_μm": 0, "efficiency_of_an_ideal_solar_cell_0.5_μm_thick_by_direct_absorption_percent": 5.2}, "ground_state": {"method": "r²SCAN", "program": "dft", "energy_above_hull_meV_per_atom": 17, "magnetic_order": "ferromagnetic", "kind_of_order_is_decided_in_this_method": false}, "notes_on_the_results": {"notes": ["Every transition is moved up by 2.30 eV, which makes the least direct gap 2.77 eV, as in HSE06. The band gap in HSE06 is 2.74 eV, and without phonons nothing is absorbed between the two.", "The transition across r²SCAN's least direct gap, at Γ, is weak: its Kane energy 2|p|²/m is 0.01 eV, as a mean over polarisations. That is summed over the 2 transitions within about 0.03 eV of the lowest. No transition at that point up to 3.0 eV higher has a mean Kane energy of 1 eV.", "Some polarisation reaches 1 per μm at 2.88 eV, and at 3.03 eV all of them do, a spread of 0.15 eV. The first polarisation lies at 26° from a and the last at 31° from c, 90° apart.", "Up to 10 eV, the mean ε₂, smoothed by 0.1 eV, has peaks of 0.52 at 3.2 eV, 0.45 at 4.9 eV, 0.46 at 5.5 eV and 1.3 at 9.6 eV.", "Sunlight (AM1.5G) offers 3.6 mA/cm² above the band gap of 2.74 eV, of which a film 500 nm thick on a mirror, with no reflection at its front, absorbs 2.3. With only the radiative loss of a perfect absorber with that gap, a film's efficiency would be 5.2%. That is as uncertain as the absorption near the edge.", "The shift exceeds the gap that it corrects, so the strength of the absorption near the edge is uncertain. Where that absorption is strong, the index is uncertain too, even at long wavelengths. In a magnet one shift for all transitions is crude, and those within an ion's own shell, which colour many such crystals, are missing. r²SCAN misplaces the f levels of Eu, so the transitions from or to them are unreliable.", "The remaining notes are on the crystal's structure and ground state.", "Going by its formulas, the lowest mixture of competing phases holds more trivalent Eu than the crystal does. r²SCAN binds that ion too weakly, and so puts the crystal too low against that mixture.", "The magnetic order is undecided, since the lowest states are too close to rank with confidence.", "The gap depends on the order: in r²SCAN and on the same k-points, another state, with opposed spins and no net moment, has a gap that is 0.05 eV wider."]}, "run_times": {"this_property": ["HSE06 single point with band energies (12 atoms, 48 k-points, bands at 5 k-points, spin-polarised): 35 s on 16 vCPUs (Intel Xeon).", "r²SCAN single point with independent-particle optics (12 atoms, 288 k-points, 144-point k-mesh for the optics, 94 bands, k·p interpolation between the k-points, spin-polarised): 22 s on 16 vCPUs (AMD EPYC).", "r²SCAN single point with independent-particle optics (12 atoms, 288 k-points, 1 k-point for the optics, 27 empty bands, spin-polarised): 33 s on 16 vCPUs (Intel Xeon).", "Together these used 24 vCPU-minutes."]}}